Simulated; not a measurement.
{"material": "amorphous SiO₂/largely crystalline HfO₂ with an oxide layer of 50% Ba and 50% W", "family": "dipole layers between amorphous silica and largely crystalline hafnia", "design": {"dopant": "Ba", "codopant": "W", "share": 50}, "added_cations_1e14_per_cm2": {"Ba": 3.63, "W": 3.63}, "method": "Learned potentials made this structure. NEP89 quenched the two films, and PET-MAD relaxed them, and then, with every mass set to 25 u, melted the middle of the stack at 5000 K, held it at 3200 K for 4.5 ps, cooled it to 1400 K in 9 ps and then to 100 K, and relaxed it. r²SCAN at 500 eV (PAW, Γ point, dipole correction) then relaxed it for up to 12 steps, towards 0.12 eV/Å. Atoms tagged 0 stayed where the potentials put them, and those tagged 2 moved as one body. The undoped stacks' and crystalline oxides' values were calculated beforehand in the DFT code, with the same PAW files. A threshold shift is the vacuum step of a blank, which is the same stack with a layer of HfO₂, less this stack's.", "check_against_measurements": "This method missed its check: for six elements, differences between mean shifts were 0.32 V off, where 0.25 was allowed and predicting no change gives 0.44. That supports a large change's direction, and not its size. The other quantities are unchecked. No measured shift was compared for Ba. No measured shift was compared for W.", "limits": "There is no silicon channel, gate metal or fixed charge, and the layer was put at the interface by hand. The potentials have no explicit long-range electrostatics. PET-MAD's energies favour large dipoles more than r²SCAN's do, so it probably exaggerates differences between layers. The slab's free faces can set its gap. The melt's height is fixed by an assumed volume for each oxide, which the added thickness mostly repeats.", "note": "This is one small glass. Its step scatters from glass to glass by 0.6 to 1.2 V, depending on the layer, so only the mean of many is a prediction. A state's shares are as the DFT code divides it among the atoms, and another division would give other shares.", "zero_of_the_shifts": "The blank only adds HfO₂ to HfO₂, which should shift nothing, yet its vacuum step lies 0.26 ± 0.05 V from that of the stack with no layer, for an unknown cause. So the zero of these shifts is unsure by about that much, and those from the blank were mostly more negative than the measured ones.", "threshold_shift_of_all_cells_V": {"mean": -0.804, "standard_error": 0.086, "cells": 128, "mean_from_the_stack_with_no_layer": -0.54}, "r2SCAN": {"vacuum_step_hafnia_less_silica_eV": -0.434, "slab_gap_eV": 3.421, "highest_filled_state_shares": {"O": 0.95, "Si": 0.0, "Hf": 0.05, "Ba": 0.0, "W": 0.0}, "lowest_empty_state_shares": {"O": 0.38, "Si": 0.0, "Hf": 0.02, "Ba": 0.01, "W": 0.59}, "threshold_shift_V": -0.582, "largest_force_left_eV_per_angstrom": 0.094, "dopants": {"Ba": {"effective_coordination_number": 5.8, "oxygen_bond_angstrom": 2.734, "share_of_its_oxygens_on_Si": 0.26, "share_of_its_oxygens_on_Hf": 0.48}, "W": {"effective_coordination_number": 4.25, "oxygen_bond_angstrom": 1.822, "share_of_its_oxygens_on_Si": 0.0, "share_of_its_oxygens_on_Hf": 0.4}}, "Si_O_Si_bridges": 47, "oxygens_on_one_Si": 2, "O_O_bonds": 0}, "structure_from_the_learned_potentials": {"cell_angstrom": [10.5, 10.5, 30.0], "elements": "O Si O O O Si Si Si Si O O Si O O O O Si O O O O O O Si O Si O O O O O Si O O O O Si O O Si O O Si O Si Si O O O Si Si Si Si O Si Si O Si O O O Si Si O O O O O O O O O O Hf O O O Hf Hf Hf O O O Hf O O O O Hf Hf Hf Hf O Hf Hf O O O O O Hf Hf O O O Hf Hf Hf O O O O O O O Hf O O O O O O O Hf O O Hf Hf Hf O O Hf O O O O Hf O O O O O O Hf O Ba W W O O O O W Ba O Ba O O O O Ba O W O O O O O", "tags": "100111011111110000011000110101110111101010111000010100011101000001110001222211122121211111112122112221212221222211121112211212122111221122112212111111111111111111111111", "positions_angstrom": [[4.479, 9.332, 11.769], [4.524, 10.298, 5.707], [1.972, 4.996, 6.253], [3.308, 0.001, 9.728], [3.541, 5.536, 10.77], [4.749, 2.736, 11.829], [3.104, 3.962, 6.823], [1.208, 6.478, 13.533], [5.874, 9.103, 10.95], [0.822, 8.383, 10.268], [8.146, 6.212, 12.568], [0.717, 9.024, 11.754], [3.909, 1.344, 12.021], [7.508, 2.743, 9.976], [4.598, 0.019, 7.345], [3.506, 0.895, 5.044], [0.924, 6.164, 6.718], [7.426, 4.479, 6.1], [9.435, 8.549, 8.417], [2.786, 6.128, 13.266], [7.008, 10.153, 11.449], [1.912, 10.171, 6.648], [0.801, 6.593, 8.287], [9.848, 1.529, 6.051], [0.968, 7.962, 12.915], [9.397, 5.568, 11.72], [3.828, 8.836, 5.483], [8.717, 1.502, 11.988], [4.62, 3.964, 6.156], [3.893, 3.801, 12.742], [4.556, 3.202, 10.292], [10.377, 7.475, 9.292], [3.237, 8.404, 8.001], [6.342, 2.77, 12.259], [8.975, 3.963, 11.728], [5.423, 5.884, 12.627], [3.386, 10.468, 11.346], [7.57, 10.186, 7.3], [0.287, 5.492, 12.548], [2.565, 8.672, 6.527], [9.726, 9.659, 11.921], [9.697, 3.078, 6.458], [7.821, 2.788, 11.554], [6.548, 7.697, 11.179], [6.722, 6.234, 11.75], [2.15, 1.126, 5.927], [9.974, 0.565, 7.364], [9.91, 5.659, 6.334], [6.497, 2.114, 6.687], [3.228, 4.154, 9.873], [7.138, 0.727, 6.117], [8.561, 0.056, 11.245], [8.919, 4.444, 6.806], [8.658, 4.427, 8.424], [4.135, 9.626, 8.63], [7.316, 4.201, 9.298], [5.502, 9.18, 9.38], [3.889, 5.402, 12.351], [6.092, 4.233, 8.302], [1.86, 10.216, 11.896], [2.488, 2.455, 6.823], [8.942, 10.105, 8.182], [6.124, 3.7, 6.759], [1.508, 7.546, 6.044], [8.492, 1.073, 5.272], [6.97, 5.247, 10.486], [8.825, 0.211, 9.672], [9.598, 6.432, 10.336], [3.309, 4.565, 8.288], [6.03, 0.002, 5.171], [0.724, 1.404, 5.194], [1.908, 3.45, 10.392], [3.62, 2.812, 23.138], [5.37, 3.929, 23.42], [0.124, 5.339, 22.938], [5.364, 5.3, 24.889], [1.892, 6.745, 21.075], [7.138, 0.398, 20.766], [7.119, 5.623, 20.794], [7.123, 1.346, 24.529], [7.121, 0.089, 22.947], [8.896, 1.502, 21.027], [1.869, 0.05, 24.901], [5.418, 2.978, 19.548], [7.118, 8.063, 23.13], [5.412, 9.454, 21.24], [3.572, 7.036, 19.218], [0.116, 7.068, 19.332], [1.869, 8.238, 19.631], [3.626, 0.413, 20.836], [0.132, 5.641, 20.854], [1.886, 3.0, 19.583], [3.609, 5.34, 22.938], [8.859, 3.018, 19.562], [8.874, 3.928, 23.422], [8.867, 5.303, 24.89], [1.838, 9.474, 21.278], [5.354, 6.714, 21.02], [8.876, 0.05, 24.899], [5.371, 0.051, 24.902], [5.368, 9.181, 23.43], [3.605, 5.602, 20.813], [3.617, 0.088, 22.946], [3.597, 9.562, 19.34], [0.123, 2.813, 23.14], [3.614, 6.591, 24.523], [1.871, 3.93, 23.426], [0.13, 0.425, 20.805], [0.122, 0.09, 22.942], [0.117, 8.065, 23.133], [5.374, 2.493, 24.949], [1.863, 7.743, 24.953], [8.847, 4.199, 21.265], [0.173, 4.319, 19.396], [0.139, 1.811, 19.199], [3.622, 1.344, 24.529], [5.387, 1.487, 21.03], [8.853, 6.721, 21.098], [5.392, 2.904, 17.424], [1.873, 2.493, 24.956], [5.368, 7.74, 24.951], [4.795, 2.09, 14.853], [5.368, 8.508, 17.517], [7.116, 6.593, 24.518], [1.868, 1.508, 21.038], [7.113, 5.339, 22.934], [5.312, 8.197, 19.61], [8.869, 9.181, 23.426], [0.123, 1.342, 24.53], [3.642, 1.784, 19.243], [1.43, 0.494, 16.835], [8.902, 8.19, 19.666], [7.125, 2.814, 23.136], [8.864, 7.743, 24.95], [7.128, 9.578, 19.148], [1.918, 4.206, 21.292], [1.866, 9.181, 23.426], [3.616, 8.064, 23.139], [0.14, 9.601, 19.265], [5.358, 4.196, 21.237], [1.867, 5.301, 24.9], [8.872, 2.494, 24.956], [8.854, 9.473, 21.246], [0.116, 6.595, 24.523], [3.573, 4.324, 19.249], [2.584, 5.741, 16.977], [7.09, 8.911, 17.01], [0.13, 2.154, 16.835], [0.186, 2.546, 15.128], [7.145, 1.827, 19.288], [8.992, 8.56, 17.532], [7.147, 7.101, 19.236], [0.219, 9.534, 16.946], [4.056, 0.434, 16.963], [10.497, 9.079, 15.32], [1.013, 2.629, 12.499], [0.796, 6.185, 15.028], [4.478, 4.892, 15.556], [1.58, 8.378, 17.481], [7.26, 7.7, 15.753], [8.849, 5.639, 16.001], [6.815, 10.408, 16.204], [5.508, 3.459, 15.703], [9.297, 3.259, 17.416], [9.541, 0.604, 17.02], [7.146, 4.321, 19.276], [7.151, 3.889, 15.186], [1.643, 3.08, 17.433]]}, "structure_after_r2SCAN": {"cell_angstrom": [10.5, 10.5, 30.0], "elements": "O Si O O O Si Si Si Si O O Si O O O O Si O O O O O O Si O Si O O O O O Si O O O O Si O O Si O O Si O Si Si O O O Si Si Si Si O Si Si O Si O O O Si Si O O O O O O O O O O Hf O O O Hf Hf Hf O O O Hf O O O O Hf Hf Hf Hf O Hf Hf O O O O O Hf Hf O O O Hf Hf Hf O O O O O O O Hf O O O O O O O Hf O O Hf Hf Hf O O Hf O O O O Hf O O O O O O Hf O Ba W W O O O O W Ba O Ba O O O O Ba O W O O O O O", "tags": "100111011111110000011000110101110111101010111000010100011101000001110001222211122121211111112122112221212221222211121112211212122111221122112212111111111111111111111111", "positions_angstrom": [[4.483, 9.341, 11.757], [4.524, 10.298, 5.707], [1.972, 4.996, 6.253], [3.326, 0.025, 9.719], [3.534, 5.56, 10.756], [4.758, 2.773, 11.822], [3.104, 3.962, 6.823], [1.249, 6.55, 13.55], [5.878, 9.114, 10.938], [0.845, 8.448, 10.222], [8.155, 6.285, 12.519], [0.737, 9.072, 11.718], [3.963, 1.355, 12.028], [7.533, 2.752, 9.964], [4.598, 0.019, 7.345], [3.506, 0.895, 5.044], [0.924, 6.164, 6.718], [7.426, 4.479, 6.1], [9.435, 8.549, 8.417], [2.823, 6.167, 13.268], [7.014, 10.152, 11.449], [1.912, 10.171, 6.648], [0.801, 6.593, 8.287], [9.848, 1.529, 6.051], [0.986, 7.983, 12.84], [9.428, 5.609, 11.764], [3.828, 8.836, 5.483], [8.709, 1.528, 11.973], [4.62, 3.964, 6.156], [3.889, 3.829, 12.722], [4.539, 3.218, 10.282], [10.398, 7.494, 9.298], [3.237, 8.404, 8.001], [6.356, 2.832, 12.216], [8.993, 4.005, 11.716], [5.439, 5.894, 12.593], [3.408, 10.497, 11.339], [7.57, 10.186, 7.3], [0.284, 5.522, 12.651], [2.565, 8.672, 6.527], [9.744, 9.698, 11.901], [9.697, 3.078, 6.458], [7.84, 2.832, 11.544], [6.528, 7.695, 11.114], [6.738, 6.253, 11.72], [2.15, 1.126, 5.927], [9.974, 0.565, 7.364], [9.91, 5.659, 6.334], [6.497, 2.114, 6.687], [3.219, 4.175, 9.873], [7.138, 0.727, 6.117], [8.559, 0.076, 11.242], [8.919, 4.444, 6.806], [8.658, 4.427, 8.424], [4.135, 9.626, 8.63], [7.318, 4.205, 9.293], [5.507, 9.197, 9.367], [3.897, 5.424, 12.333], [6.092, 4.233, 8.302], [1.879, 10.257, 11.864], [2.488, 2.455, 6.823], [8.942, 10.105, 8.182], [6.124, 3.7, 6.759], [1.508, 7.546, 6.044], [8.492, 1.073, 5.272], [6.975, 5.256, 10.465], [8.81, 0.221, 9.664], [9.667, 6.456, 10.369], [3.309, 4.565, 8.288], [6.03, 0.002, 5.171], [0.724, 1.404, 5.194], [1.887, 3.489, 10.364], [4.671, 3.491, 22.915], [6.421, 4.607, 23.196], [1.174, 6.018, 22.714], [6.414, 5.978, 24.665], [2.931, 7.408, 20.854], [8.178, 1.043, 20.559], [8.169, 6.28, 20.56], [8.174, 2.024, 24.306], [8.172, 0.768, 22.724], [9.937, 2.152, 20.833], [2.92, 0.728, 24.678], [6.434, 3.609, 19.35], [8.168, 8.742, 22.907], [6.475, 10.112, 20.992], [4.608, 7.676, 18.991], [1.163, 7.684, 19.086], [2.915, 8.879, 19.422], [4.662, 1.056, 20.622], [1.174, 6.286, 20.629], [2.932, 3.633, 19.385], [4.659, 6.018, 22.714], [9.897, 3.638, 19.381], [9.925, 4.606, 23.199], [9.918, 5.981, 24.666], [2.887, 10.136, 21.054], [6.41, 7.372, 20.777], [9.926, 0.729, 24.676], [6.422, 0.729, 24.679], [6.419, 9.859, 23.206], [4.648, 6.258, 20.579], [4.668, 0.767, 22.722], [4.633, 10.191, 19.133], [1.174, 3.491, 22.917], [4.665, 7.269, 24.3], [2.922, 4.609, 23.203], [1.17, 1.059, 20.593], [1.173, 0.769, 22.718], [1.167, 8.743, 22.91], [6.425, 3.171, 24.725], [2.914, 8.422, 24.729], [9.895, 4.872, 21.037], [1.225, 4.966, 19.157], [1.167, 2.434, 18.996], [4.672, 2.022, 24.306], [6.419, 2.142, 20.827], [9.892, 7.392, 20.862], [6.374, 3.541, 17.233], [2.924, 3.171, 24.733], [6.419, 8.419, 24.728], [5.407, 2.66, 14.772], [6.427, 9.232, 17.309], [8.166, 7.272, 24.295], [2.906, 2.163, 20.83], [8.164, 6.017, 22.71], [6.34, 8.838, 19.374], [9.919, 9.859, 23.202], [1.173, 2.02, 24.306], [4.679, 2.407, 19.033], [2.407, 1.111, 16.713], [9.957, 8.845, 19.437], [8.175, 3.492, 22.912], [9.915, 8.421, 24.726], [8.228, 10.225, 18.91], [2.949, 4.873, 21.065], [2.917, 9.859, 23.203], [4.667, 8.742, 22.916], [1.178, 10.215, 19.064], [6.423, 4.865, 20.996], [2.918, 5.979, 24.676], [9.922, 3.172, 24.732], [9.898, 10.13, 21.022], [1.167, 7.273, 24.299], [4.594, 4.947, 19.044], [3.054, 6.302, 16.783], [8.136, 9.667, 16.787], [1.124, 2.714, 16.699], [1.139, 3.026, 14.978], [8.173, 2.478, 19.094], [10.047, 9.164, 17.272], [8.204, 7.728, 18.955], [1.222, 10.123, 16.71], [4.993, 0.973, 16.757], [11.625, 9.82, 15.03], [0.958, 2.599, 12.432], [0.948, 6.462, 15.092], [5.085, 5.478, 15.504], [2.594, 8.991, 17.244], [8.245, 8.466, 15.52], [9.193, 6.114, 16.403], [7.814, 11.153, 15.979], [6.157, 4.069, 15.524], [10.261, 3.808, 17.251], [10.522, 1.165, 16.868], [8.219, 4.988, 19.009], [7.744, 4.514, 14.869], [2.635, 3.67, 17.238]]}, "run_times": ["melt and quench of 2 cells with the learned potential PET-MAD, 64 runs (168 atoms): 2,217 to 6,016 s each on 4 vCPUs (AMD EPYC, Intel Xeon).", "r²SCAN relaxation, 128 runs (168 atoms): 144 to 1,282 s each on 16 vCPUs (AMD EPYC, Intel Xeon).", "HSE06 single point, 4 runs (168 atoms): 447 to 1,241 s each on 16 vCPUs (AMD EPYC, Intel Xeon)."]}